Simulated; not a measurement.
{"material": "amorphous SiO₂/largely crystalline HfO₂ with an oxide layer of 75% Ho and 25% U", "family": "dipole layers between amorphous silica and largely crystalline hafnia", "design": {"dopant": "U", "codopant": "Ho", "share": 75}, "added_cations_1e14_per_cm2": {"Ho": 5.44, "U": 1.81}, "method": "Learned potentials made this structure. NEP89 quenched the two films, and PET-MAD relaxed them, and then, with every mass set to 25 u, melted the middle of the stack at 5000 K, held it at 3200 K for 4.5 ps, cooled it to 1400 K in 9 ps and then to 100 K, and relaxed it. r²SCAN in our DFT code at 500 eV (PAW, Γ point, dipole correction) then relaxed it for up to 12 steps, towards 0.12 eV/Å. Atoms tagged 0 stayed where the potentials put them, and those tagged 2 moved as one body. The undoped stacks' and crystalline oxides' values were calculated beforehand in our DFT code, with the same PAW files. A threshold shift is the vacuum step of a blank, which is the same stack with a layer of HfO₂, less this stack's. The learned potential is poor for open 4f shells, so it melted Y in place of Ho, and only the DFT relaxation tells the two apart. There Ho is trivalent, with its 4f electrons held in the core, so their levels are left out of the gap.", "check_against_measurements": "This method missed its check: for six elements, differences between mean shifts were 0.32 V off, where 0.25 was allowed and predicting no change gives 0.44. That supports a large change's direction, and not its size. The other quantities are unchecked. No measured shift was compared for Ho. No measured shift was compared for U.", "limits": "There is no silicon channel, gate metal or fixed charge, and the layer was put at the interface by hand. The potentials have no explicit long-range electrostatics. PET-MAD's energies favour large dipoles more than r²SCAN's do, so it probably exaggerates differences between layers. The slab's free faces can set its gap. The melt's height is fixed by an assumed volume for each oxide, which the added thickness mostly repeats.", "note": "This is one small glass. Its step scatters from glass to glass by 0.6 to 1.2 V, depending on the layer, so only the mean of many is a prediction. A state's shares are as our DFT code divides it among the atoms, and another division would give other shares.", "caution": "Some of these results are doubtful; see the notes after them.", "zero_of_the_shifts": "The blank only adds HfO₂ to HfO₂, which should shift nothing, yet its vacuum step lies 0.26 ± 0.05 V from that of the stack with no layer, for an unknown cause. So the zero of these shifts is unsure by about that much, and those from the blank were mostly more negative than the measured ones. This layer's mean shift is negative from the blank and positive from the stack with no layer, so the calculation doesn't show which way it moves a threshold.", "threshold_shift_of_all_cells_V": {"mean": -0.225, "standard_error": 0.073, "cells": 126, "mean_from_the_stack_with_no_layer": 0.042}, "r2SCAN": {"vacuum_step_hafnia_less_silica_eV": -1.176, "slab_gap_eV": 2.067, "highest_filled_state_shares": {"O": 0.94, "Si": 0.0, "Hf": 0.03, "Ho": 0.03, "U": 0.0}, "lowest_empty_state_shares": {"O": 0.1, "Si": 0.0, "Hf": 0.0, "Ho": 0.0, "U": 0.89}, "threshold_shift_V": -0.395, "largest_force_left_eV_per_angstrom": 0.073, "dopants": {"Ho": {"effective_coordination_number": 5.18, "oxygen_bond_angstrom": 2.225, "share_of_its_oxygens_on_Si": 0.42, "share_of_its_oxygens_on_Hf": 0.54}, "U": {"effective_coordination_number": 4.16, "oxygen_bond_angstrom": 1.978, "share_of_its_oxygens_on_Si": 0.11, "share_of_its_oxygens_on_Hf": 0.56}}, "Si_O_Si_bridges": 42, "oxygens_on_one_Si": 12, "O_O_bonds": 0}, "structure_from_the_learned_potentials": {"cell_angstrom": [10.5, 10.5, 29.0], "elements": "O Si Si O O Si Si O O Si O O O O O O Si Si O O O O O Si O O O O O Si O O Si Si Si O O O O O Si O Si O O Si O Si O O O O O O Si Si Si O Si O Si O O O O O Si Si Si O O O O O O O Hf O O Hf Hf O Hf O Hf O O Hf O O O Hf O O Hf O Hf O O Hf O O O O Hf O O O Hf Hf O O O Hf O Hf O Hf O O O Hf O Hf O Hf O O O Hf O O Hf O O Hf O Hf O O O Hf O O O O O O O O O Ho O Ho O O Ho U O O O O U Ho O Ho Ho", "tags": "01110110100100100000110011110000010110001101001101000110001101001101100012212112121121211212222111121122221221122221211121122112121112212211212211111111111111111111111", "positions_angstrom": [[3.617, 1.126, 7.182], [1.434, 1.419, 10.642], [7.654, 0.368, 11.482], [7.904, 0.834, 9.933], [2.63, 7.328, 5.355], [6.765, 4.633, 10.734], [2.723, 9.653, 18.8], [6.095, 4.151, 5.592], [0.398, 8.239, 12.069], [1.507, 3.139, 5.978], [9.418, 0.23, 5.809], [2.003, 8.242, 9.873], [2.141, 4.634, 5.739], [0.182, 6.115, 5.801], [6.146, 3.27, 10.026], [10.441, 2.784, 5.646], [6.279, 2.517, 5.783], [1.749, 6.162, 6.131], [7.219, 9.412, 6.661], [8.988, 1.961, 7.732], [6.536, 9.86, 12.023], [8.796, 7.459, 10.802], [2.459, 2.173, 5.081], [8.832, 9.543, 6.762], [6.567, 4.247, 12.322], [4.803, 8.1, 11.004], [8.669, 8.027, 13.517], [2.823, 8.6, 12.522], [9.32, 8.074, 6.366], [2.61, 7.685, 8.451], [4.846, 8.746, 6.122], [6.202, 2.205, 7.381], [6.778, 5.261, 6.583], [9.286, 8.423, 12.032], [9.443, 6.507, 6.737], [0.03, 1.401, 9.802], [7.344, 1.758, 12.266], [1.699, 2.822, 7.573], [9.465, 6.393, 8.369], [7.808, 2.2, 5.331], [1.704, 8.872, 11.353], [5.984, 5.985, 10.287], [3.26, 8.761, 5.899], [0.27, 5.644, 10.586], [5.09, 1.649, 5.066], [9.194, 1.832, 6.107], [2.707, 1.645, 9.636], [4.021, 7.461, 12.297], [9.324, 9.931, 8.26], [8.306, 4.908, 10.348], [3.969, 6.852, 8.765], [2.619, 8.9, 7.376], [6.53, 4.688, 8.083], [1.599, 10.46, 11.287], [6.279, 2.75, 13.006], [3.077, 2.262, 8.209], [6.088, 8.315, 7.028], [6.265, 6.781, 6.538], [9.369, 6.112, 9.998], [4.842, 7.593, 13.679], [3.602, 1.123, 5.551], [4.751, 2.309, 13.223], [8.343, 5.433, 6.238], [1.749, 6.509, 7.739], [10.17, 5.566, 15.417], [1.117, 7.55, 18.134], [5.746, 3.326, 8.46], [9.212, 0.912, 8.972], [5.246, 7.295, 9.691], [5.972, 8.356, 8.661], [3.092, 10.142, 5.048], [4.138, 3.494, 8.309], [2.214, 4.457, 13.864], [0.257, 7.896, 21.928], [0.306, 9.647, 23.883], [7.217, 10.048, 15.772], [1.672, 9.645, 22.408], [6.296, 9.649, 20.365], [1.516, 0.482, 14.788], [6.92, 2.639, 22.427], [1.664, 5.178, 15.581], [5.509, 0.894, 21.938], [8.2, 2.93, 18.243], [1.486, 9.652, 19.991], [9.512, 4.39, 23.519], [1.54, 7.346, 15.112], [8.364, 9.643, 23.948], [0.206, 4.414, 19.784], [1.389, 2.628, 20.252], [8.032, 4.388, 22.14], [6.836, 4.534, 18.392], [6.92, 6.14, 22.426], [3.107, 9.644, 23.942], [8.366, 6.143, 23.948], [1.671, 2.644, 22.405], [1.649, 4.524, 18.367], [5.491, 7.814, 19.831], [3.617, 8.306, 19.14], [9.406, 2.77, 19.926], [6.924, 9.641, 22.422], [9.404, 6.28, 19.937], [3.554, 0.489, 19.24], [5.55, 2.639, 23.899], [5.505, 4.388, 21.94], [1.67, 6.146, 22.408], [2.786, 7.896, 22.124], [6.718, 7.892, 18.289], [8.035, 7.891, 22.135], [9.51, 7.892, 23.518], [5.533, 4.347, 19.856], [6.769, 6.212, 20.315], [5.506, 7.884, 21.939], [8.365, 2.638, 23.952], [9.513, 0.892, 23.517], [5.551, 6.137, 23.899], [0.093, 7.886, 19.764], [0.255, 4.394, 21.927], [5.47, 0.96, 19.72], [4.781, 10.2, 14.864], [6.51, 2.401, 17.12], [0.308, 2.645, 23.884], [0.187, 1.191, 16.179], [6.736, 2.552, 20.234], [4.254, 4.393, 23.52], [5.55, 9.641, 23.889], [2.646, 6.326, 18.521], [8.591, 0.934, 18.462], [2.789, 0.893, 22.122], [0.812, 1.186, 18.067], [4.254, 7.892, 23.52], [4.352, 5.948, 19.572], [9.385, 4.584, 18.131], [10.278, 0.926, 19.771], [2.785, 4.397, 22.124], [0.306, 6.143, 23.885], [8.048, 9.583, 17.72], [0.26, 0.899, 21.926], [4.255, 0.892, 23.519], [9.731, 9.936, 16.368], [6.861, 2.848, 14.543], [8.037, 0.891, 22.132], [8.029, 6.196, 18.47], [3.108, 2.644, 23.935], [3.108, 6.146, 23.94], [1.626, 2.523, 11.813], [3.396, 6.069, 11.857], [2.552, 9.693, 17.202], [9.138, 2.534, 16.355], [7.59, 5.359, 16.008], [6.052, 0.079, 17.995], [1.471, 6.166, 20.339], [2.71, 2.296, 14.119], [3.944, 1.988, 16.19], [2.597, 2.524, 18.118], [8.954, 7.658, 17.387], [9.607, 3.408, 13.731], [6.506, 8.914, 13.878], [5.715, 1.08, 15.998], [9.373, 9.458, 19.551], [9.047, 10.029, 11.812], [1.481, 3.028, 15.99], [4.406, 2.862, 19.265], [8.568, 4.225, 14.946], [9.994, 7.835, 15.48], [3.177, 5.793, 16.702], [1.768, 4.76, 11.743], [2.776, 9.118, 15.106]]}, "structure_after_r2SCAN": {"cell_angstrom": [10.5, 10.5, 29.0], "elements": "O Si Si O O Si Si O O Si O O O O O O Si Si O O O O O Si O O O O O Si O O Si Si Si O O O O O Si O Si O O Si O Si O O O O O O Si Si Si O Si O Si O O O O O Si Si Si O O O O O O O Hf O O Hf Hf O Hf O Hf O O Hf O O O Hf O O Hf O Hf O O Hf O O O O Hf O O O Hf Hf O O O Hf O Hf O Hf O O O Hf O Hf O Hf O O O Hf O O Hf O O Hf O Hf O O O Hf O O O O O O O O O Ho O Ho O O Ho U O O O O U Ho O Ho Ho", "tags": "01110110100100100000110011110000010110001101001101000110001101001101100012212112121121211212222111121122221221122221211121122112121112212211212211111111111111111111111", "positions_angstrom": [[3.617, 1.126, 7.182], [1.424, 1.378, 10.579], [7.664, 0.388, 11.432], [7.892, 0.886, 9.896], [2.63, 7.328, 5.355], [6.808, 4.65, 10.684], [2.775, 9.713, 18.264], [6.095, 4.151, 5.592], [0.357, 8.254, 12.026], [1.507, 3.139, 5.978], [9.418, 0.23, 5.809], [1.942, 8.226, 9.824], [2.141, 4.634, 5.739], [0.182, 6.115, 5.801], [6.152, 3.282, 10.025], [10.441, 2.784, 5.646], [6.279, 2.517, 5.783], [1.749, 6.162, 6.131], [7.219, 9.412, 6.661], [8.988, 1.961, 7.732], [6.558, 9.836, 11.874], [8.764, 7.492, 10.713], [2.459, 2.173, 5.081], [8.832, 9.543, 6.762], [6.672, 4.288, 12.285], [4.839, 8.09, 10.994], [8.631, 7.994, 13.391], [2.797, 8.52, 12.385], [9.32, 8.074, 6.366], [2.61, 7.685, 8.451], [4.846, 8.746, 6.122], [6.202, 2.205, 7.381], [6.778, 5.261, 6.583], [9.253, 8.447, 11.943], [9.443, 6.507, 6.737], [0.031, 1.383, 9.757], [7.382, 1.75, 12.267], [1.699, 2.822, 7.573], [9.465, 6.393, 8.369], [7.808, 2.2, 5.331], [1.652, 8.85, 11.286], [6.025, 5.999, 10.261], [3.26, 8.761, 5.899], [0.274, 5.712, 10.601], [5.09, 1.649, 5.066], [9.194, 1.832, 6.107], [2.72, 1.616, 9.615], [3.986, 7.375, 12.192], [9.324, 9.931, 8.26], [8.347, 4.902, 10.307], [3.969, 6.852, 8.765], [2.619, 8.9, 7.376], [6.53, 4.688, 8.083], [1.61, 10.435, 11.23], [6.295, 2.783, 12.908], [3.077, 2.262, 8.209], [6.088, 8.315, 7.028], [6.265, 6.781, 6.538], [9.377, 6.135, 9.979], [4.733, 7.493, 13.606], [3.602, 1.123, 5.551], [4.778, 2.298, 12.98], [8.343, 5.433, 6.238], [1.749, 6.509, 7.739], [10.25, 5.545, 15.009], [1.214, 7.588, 17.45], [5.746, 3.326, 8.46], [9.202, 0.911, 8.953], [5.258, 7.292, 9.673], [5.972, 8.356, 8.661], [3.092, 10.142, 5.048], [4.138, 3.494, 8.309], [2.304, 4.372, 13.602], [0.328, 7.946, 21.248], [0.377, 9.697, 23.203], [7.214, 10.116, 15.297], [1.743, 9.695, 21.728], [6.477, 9.696, 19.641], [1.487, 0.373, 14.324], [6.992, 2.688, 21.746], [1.754, 5.145, 15.297], [5.58, 0.943, 21.258], [8.116, 2.891, 17.789], [1.519, 9.645, 19.386], [9.583, 4.439, 22.838], [1.604, 7.263, 14.714], [8.435, 9.693, 23.268], [0.227, 4.436, 19.103], [1.454, 2.737, 19.585], [8.103, 4.438, 21.46], [6.785, 4.516, 17.699], [6.991, 6.189, 21.746], [3.178, 9.693, 23.262], [8.437, 6.192, 23.268], [1.742, 2.694, 21.725], [1.634, 4.599, 17.576], [5.565, 7.895, 19.149], [3.672, 8.357, 18.532], [9.438, 2.791, 19.342], [6.995, 9.69, 21.742], [9.462, 6.189, 19.346], [3.611, 0.533, 18.729], [5.621, 2.688, 23.218], [5.576, 4.438, 21.26], [1.741, 6.195, 21.728], [2.858, 7.945, 21.444], [6.74, 7.816, 17.546], [8.106, 7.94, 21.454], [9.582, 7.941, 22.838], [5.501, 4.385, 19.206], [6.837, 6.264, 19.629], [5.577, 7.934, 21.259], [8.436, 2.688, 23.271], [9.584, 0.942, 22.837], [5.622, 6.187, 23.219], [0.07, 7.85, 19.038], [0.326, 4.444, 21.246], [5.565, 1.035, 18.977], [4.762, 10.154, 14.373], [6.251, 2.121, 17.132], [0.379, 2.694, 23.204], [0.132, 1.165, 15.646], [6.785, 2.668, 19.62], [4.325, 4.442, 22.84], [5.621, 9.691, 23.209], [2.745, 6.399, 17.956], [8.37, 0.883, 18.096], [2.86, 0.943, 21.442], [0.708, 1.16, 17.541], [4.325, 7.941, 22.84], [4.406, 6.05, 19.041], [9.342, 4.537, 17.484], [10.206, 0.895, 19.226], [2.856, 4.447, 21.444], [0.378, 6.192, 23.204], [8.039, 9.543, 17.298], [0.331, 0.948, 21.246], [4.326, 0.941, 22.838], [9.662, 9.902, 15.958], [6.772, 2.937, 14.474], [8.108, 0.941, 21.451], [8.029, 6.14, 17.881], [3.179, 2.694, 23.255], [3.179, 6.196, 23.259], [1.601, 2.496, 11.723], [3.42, 6.01, 11.633], [2.558, 9.822, 16.689], [9.005, 2.44, 15.917], [7.703, 5.689, 15.536], [5.802, -0.232, 17.34], [1.51, 6.179, 19.646], [2.704, 2.198, 13.782], [3.941, 1.9, 15.784], [2.541, 2.465, 17.625], [9.171, 7.703, 17.198], [9.589, 3.398, 13.447], [6.458, 8.772, 13.643], [5.679, 0.995, 15.574], [9.393, 9.481, 19.073], [9.064, 10.06, 11.744], [1.441, 2.869, 15.549], [4.322, 2.931, 18.774], [8.596, 4.307, 14.643], [10.123, 7.798, 15.214], [3.377, 5.852, 16.19], [1.809, 4.702, 11.56], [2.813, 9.057, 14.699]]}, "notes_on_the_results": {"known_limit": "Where our DFT code holds a lanthanide's 4f shell in the core, it uses pslibrary's PAW files with an added f projector. That projector was set by agreement with VASP, so a repeat in VASP isn't wholly independent. "}, "run_times": ["melt and quench of 2 cells with the learned potential PET-MAD, 64 runs (167 atoms): 2,405 to 5,706 s each on 4 vCPUs (AMD EPYC, Intel Xeon).", "r²SCAN relaxation in our DFT code, 128 runs (167 atoms): 357 to 2,439 s each on 16 vCPUs (AMD EPYC, Intel Xeon).", "HSE06 single point in our DFT code, 4 runs (167 atoms): 671 to 1,507 s each on 16 vCPUs (AMD EPYC, Intel Xeon)."]}